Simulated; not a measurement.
{"formula": "NaLaScNbO6", "space_group": "C2/m", "property": "electric field gradients and quadrupole couplings", "method": {"name": "r²SCAN", "program": "dft", "known_error": "In our tests on 74 crystals, 83 quadrupole couplings of various elements lay typically 10% from the measured ones, and within 25% four times in five, though small ones can be far off."}, "notes": ["The gradients are for atoms at rest. Vzz is the tensor's principal value of largest size. A coupling is the size of eQVzz/h, for the isotope's tabulated quadrupole moment Q (Stone, IAEA, INDC(NDS)-0833, 2021). A site's number counts its element's sites in the structure's order.", "The remaining notes are on the crystal's structure and ground state.", "In a wide-gap oxide of Ti, V, Nb, Ta, Mo or W, the gap in r²SCAN is typically 0 to 15% below the measured edge of absorption, by our tests."], "caution": "Some of these results are doubtful; see the notes after them.", "structure": {"cell": {"a": 7.925, "b": 8.019, "c": 8.026, "beta": 90.11}, "sites": [["Na", "4g", 0, 0.247, 0], ["La", "4h", 0, 0.2455, 0.5], ["Sc", "4i", 0.2517, 0, 0.7553], ["Nb", "4i", 0.2491, 0, 0.2351], ["O", "4i", 0.008, 0, 0.2022], ["O", "4i", 0.1885, 0, 0.4984], ["O", "4i", 0.3086, 0, 0.0083], ["O", "4i", 0.4939, 0, 0.3163], ["O", "8j", 0.2515, 0.2431, 0.2758]], "relaxed_in": "r²SCAN", "starting_structure": "a calculated one from the Materials Project"}, "values": {"sites": {"Na": {"Vzz_1e21_V_per_m2": -1.1, "asymmetry": 0.08, "Vzz_axis": "along b", "isotope": "23Na", "quadrupole_coupling_size_MHz": 2.77, "highest_NQR_line_MHz": 1.38}, "La": {"Vzz_1e21_V_per_m2": -14.1, "asymmetry": 0.5, "isotope": "139La", "quadrupole_coupling_size_MHz": 70.4, "highest_NQR_line_MHz": 14.7}, "Sc": {"Vzz_1e21_V_per_m2": -0.109, "asymmetry": 0.93, "isotope": "45Sc", "quadrupole_coupling_size_MHz": 0.577, "highest_NQR_line_MHz": 0.112}, "Nb": {"Vzz_1e21_V_per_m2": 2.48, "asymmetry": 0.45, "isotope": "93Nb", "quadrupole_coupling_size_MHz": 19.2, "highest_NQR_line_MHz": 3.15}, "O1": {"Vzz_1e21_V_per_m2": -1.12, "asymmetry": 0.64, "isotope": "17O", "quadrupole_coupling_size_MHz": 0.693, "highest_NQR_line_MHz": 0.194}, "O2": {"Vzz_1e21_V_per_m2": 1.23, "asymmetry": 0.33, "isotope": "17O", "quadrupole_coupling_size_MHz": 0.764, "highest_NQR_line_MHz": 0.225}, "O3": {"Vzz_1e21_V_per_m2": 1.82, "asymmetry": 0.48, "isotope": "17O", "quadrupole_coupling_size_MHz": 1.12, "highest_NQR_line_MHz": 0.324}, "O4": {"Vzz_1e21_V_per_m2": -1.13, "asymmetry": 0.1, "isotope": "17O", "quadrupole_coupling_size_MHz": 0.701, "highest_NQR_line_MHz": 0.21}, "O5": {"Vzz_1e21_V_per_m2": -0.68, "asymmetry": 0.18, "isotope": "17O", "quadrupole_coupling_size_MHz": 0.424, "highest_NQR_line_MHz": 0.126}}}, "ground_state": {"method": "r²SCAN", "program": "dft", "energy_above_hull_meV_per_atom": 0, "magnetic_order": "none"}, "notes_on_the_results": {"notes": ["Where the asymmetry is near 1, Vzz's sign and axis say little."]}, "run_times": {"this_property": ["r²SCAN single point with electric field gradients (20 atoms, 150 k-points): 15 s on 16 vCPUs (Intel Xeon)."]}}